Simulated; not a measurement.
{"material": "amorphous SiO₂/largely crystalline HfO₂ with an oxide layer of Tm, at 3.6×10¹⁴ cations/cm²", "family": "thinner and thicker dipole layers between amorphous silica and largely crystalline hafnia", "design": {"dopant": "Tm", "codopant": null, "share": 50, "cations": 4}, "added_cations_1e14_per_cm2": {"Tm": 3.63}, "method": "Learned potentials made this structure. NEP89 quenched the two films, and PET-MAD relaxed them, and then, with every mass set to 25 u, melted the middle of the stack at 5000 K, held it at 3200 K for 4.5 ps, cooled it to 1400 K in 9 ps and then to 100 K, and relaxed it. r²SCAN in our DFT code at 500 eV (PAW, Γ point, dipole correction) then relaxed it for up to 12 steps, towards 0.12 eV/Å. Atoms tagged 0 stayed where the potentials put them, and those tagged 2 moved as one body. The undoped stacks' and crystalline oxides' values were calculated beforehand in our DFT code, with the same PAW files. A threshold shift is the vacuum step of a blank, which is the same stack with a layer of HfO₂, less this stack's. The learned potential is poor for open 4f shells, so it melted Lu in place of Tm, and only the DFT relaxation tells the two apart. There Tm is trivalent, with its 4f electrons held in the core, so their levels are left out of the gap. The blank's layer has as many cations as this one. What HSE06 adds to the blank is taken from a blank with eight. No cell was tested for whether bonds still join the silica to the hafnia.", "check_against_measurements": "At this dose the method failed its check. With La, Al and Y, mean shifts from the blank were 0.165 V off, where predicting no shift gives 0.166, though the three came out in the measured order. From the stack with no layer, which wasn't the check's zero, they were 0.05 V off. The measured values were interpolated or scaled from other doses, and the other elements and quantities are unchecked at this one. No measured shift was compared for Tm.", "limits": "There is no silicon channel, gate metal or fixed charge, and the layer was put at the interface by hand. The potentials have no explicit long-range electrostatics. PET-MAD's energies favour large dipoles more than r²SCAN's do, so it probably exaggerates differences between layers. The slab's free faces can set its gap. The melt's height is fixed by an assumed volume for each oxide, which the added thickness mostly repeats.", "note": "This is one small glass. Its step scatters from glass to glass by 0.6 to 1.2 V, depending on the layer, so only the mean of many is a prediction. A state's shares are as our DFT code divides it among the atoms, and another division would give other shares.", "caution": "Some of these results are doubtful; see the notes after them.", "zero_of_the_shifts": "The blank only adds HfO₂ to HfO₂, which should shift nothing, yet its vacuum step lies 0.21 ± 0.05 V from that of the stack with no layer, for an unknown cause. So the zero of these shifts is unsure by about that much, and those from the blank were mostly more negative than the measured ones. This layer's mean shift is negative from the blank and positive from the stack with no layer, so the calculation doesn't show which way it moves a threshold.", "threshold_shift_of_all_cells_V": {"mean": -0.012, "standard_error": 0.068, "cells": 128, "mean_from_the_stack_with_no_layer": 0.201}, "r2SCAN": {"vacuum_step_hafnia_less_silica_eV": -1.194, "slab_gap_eV": 4.335, "highest_filled_state_shares": {"Si": 0.01, "O": 0.94, "Hf": 0.04, "Tm": 0.01}, "lowest_empty_state_shares": {"Si": 0.0, "O": 0.4, "Hf": 0.59, "Tm": 0.0}, "threshold_shift_V": -0.63, "largest_force_left_eV_per_angstrom": 0.303, "dopants": {"Tm": {"effective_coordination_number": 5.23, "oxygen_bond_angstrom": 2.23, "share_of_its_oxygens_on_Si": 0.44, "share_of_its_oxygens_on_Hf": 0.67}}, "Si_O_Si_bridges": 43, "oxygens_on_one_Si": 10, "O_O_bonds": 0}, "structure_from_the_learned_potentials": {"cell_angstrom": [10.5, 10.5, 28.0], "elements": "Si O Si O O O O O O Si O O Si O O O Si O O O Si O O O Si O O O O O Si O Si Si Si Si Si Si O O O O O Si Si O O O Si O O Si O Si Si O O Si O Si O O O O Si O O O O O Si O O Hf O O O O O O O O Hf Hf O Hf O O Hf O O O O O O O O O Hf Hf Hf Hf Hf Hf Hf O Hf O O O O O Hf Hf Hf Hf O O O Hf O O O Hf O O O Hf O O O O O Hf Hf O O O O Hf O Hf O O O O O Tm O O Tm Tm Tm O", "tags": "0010100110000100011111110000010100001110001101101101011001100100011011102112212211121121212121122212121112211112112122112222112222121221121212211111111111", "positions_angstrom": [[4.132, 8.754, 5.987], [2.688, 8.373, 5.285], [2.418, 8.712, 12.896], [7.721, 10.191, 6.348], [7.319, 8.378, 12.488], [3.812, 10.216, 6.594], [1.936, 1.716, 6.105], [4.743, 2.118, 10.3], [3.001, 1.45, 13.272], [5.612, 3.394, 6.698], [0.353, 2.418, 8.195], [10.269, 0.332, 6.701], [8.254, 7.881, 8.522], [9.732, 2.948, 10.315], [8.756, 3.938, 7.957], [3.432, 5.638, 8.405], [9.342, 2.672, 8.788], [2.364, 1.027, 10.722], [2.627, 4.899, 12.104], [7.087, 3.43, 10.608], [4.23, 4.887, 12.45], [4.883, 4.573, 10.956], [1.602, 1.432, 15.38], [1.459, 6.198, 10.018], [0.407, 1.832, 6.656], [3.043, 1.366, 8.374], [9.001, 9.326, 8.505], [4.945, 4.82, 6.275], [0.233, 7.231, 5.606], [1.688, 7.346, 12.398], [9.237, 6.753, 6.045], [3.238, 7.972, 9.916], [8.638, 3.799, 6.33], [2.546, 6.866, 9.03], [3.883, 5.871, 6.85], [1.753, 7.31, 6.132], [1.494, 5.923, 11.606], [6.53, 1.403, 17.895], [4.574, 10.138, 9.904], [9.83, 2.774, 5.829], [2.514, 5.866, 5.955], [5.71, 3.415, 8.303], [0.768, 2.347, 12.431], [1.86, 1.06, 12.243], [7.04, 8.724, 6.129], [5.274, 1.658, 18.95], [2.893, 8.765, 14.435], [8.46, 1.379, 8.31], [5.591, 3.442, 9.967], [1.441, 9.989, 12.541], [4.424, 7.41, 6.875], [7.145, 7.269, 11.348], [5.634, 8.903, 5.324], [7.428, 4.102, 12.093], [10.202, 3.436, 11.765], [9.16, 6.843, 7.668], [8.917, 5.226, 5.617], [3.691, 1.019, 9.809], [8.117, 7.369, 10.033], [3.354, 1.25, 6.806], [6.888, 8.104, 7.65], [0.206, 4.984, 11.884], [7.098, 3.296, 6.033], [4.581, 2.198, 6.294], [8.854, 0.055, 7.46], [4.665, 6.262, 13.141], [8.862, 3.539, 12.622], [1.863, 7.658, 7.752], [7.342, 5.73, 11.901], [5.692, 7.684, 10.643], [4.458, 8.692, 10.617], [8.114, 7.74, 5.382], [9.126, 1.536, 22.661], [5.577, 2.892, 14.862], [8.062, 5.064, 19.098], [6.317, 1.534, 22.711], [9.126, 5.038, 22.658], [7.993, 8.505, 19.064], [1.387, 3.285, 20.899], [3.882, 8.535, 22.662], [5.311, 8.515, 18.746], [0.15, 5.221, 18.807], [1.533, 8.568, 17.547], [10.421, 10.283, 22.288], [8.687, 3.938, 16.899], [4.059, 3.236, 18.446], [3.877, 1.541, 22.657], [3.753, 2.701, 16.421], [7.754, 1.536, 21.188], [6.477, 2.585, 16.805], [3.918, 6.784, 20.702], [2.988, 10.209, 17.113], [9.132, 8.537, 22.662], [5.378, 4.718, 18.577], [3.032, 7.011, 17.108], [3.874, 5.038, 22.663], [6.316, 5.034, 22.712], [3.912, 3.292, 20.702], [6.994, 4.986, 17.22], [5.171, 6.785, 22.288], [6.802, 8.487, 17.181], [2.505, 5.036, 21.186], [9.628, 3.525, 18.524], [9.386, 6.844, 18.576], [4.326, 6.693, 18.636], [6.637, 3.286, 20.898], [10.424, 6.785, 22.283], [0.445, 10.18, 17.103], [4.116, 3.737, 13.651], [10.339, 1.582, 18.605], [5.812, 4.788, 15.557], [9.163, 3.284, 20.704], [1.585, 5.365, 17.198], [1.448, 1.437, 17.361], [7.754, 5.036, 21.188], [4.26, 10.224, 18.678], [9.166, 10.284, 20.704], [1.067, 5.036, 22.709], [5.9, 10.493, 17.349], [9.342, 10.193, 18.462], [1.066, 1.534, 22.715], [6.323, 8.537, 22.713], [6.64, 10.284, 20.896], [5.166, 3.286, 22.286], [8.085, 6.776, 17.032], [5.413, 0.832, 14.452], [6.642, 6.787, 20.901], [5.174, 10.284, 22.286], [1.39, 10.286, 20.9], [3.916, 10.282, 20.705], [0.068, 8.531, 18.947], [9.166, 6.787, 20.702], [2.739, 1.588, 18.99], [2.509, 8.536, 21.188], [2.503, 1.536, 21.189], [7.843, 1.359, 18.851], [2.854, 4.981, 18.839], [1.393, 6.787, 20.894], [0.401, 6.976, 16.97], [10.417, 3.284, 22.288], [5.732, 8.391, 15.345], [7.758, 8.536, 21.189], [1.073, 8.534, 22.711], [2.806, 8.578, 19.123], [2.418, 5.17, 15.381], [0.953, 3.425, 17.134], [6.531, 3.456, 13.241], [3.387, 0.293, 15.081], [3.965, 8.997, 12.183], [8.322, 9.755, 16.85], [5.877, 9.376, 13.604], [2.192, 3.264, 14.493], [4.414, 6.475, 15.27], [5.64, 6.676, 17.155]]}, "structure_after_r2SCAN": {"cell_angstrom": [10.5, 10.5, 28.0], "elements": "Si O Si O O O O O O Si O O Si O O O Si O O O Si O O O Si O O O O O Si O Si Si Si Si Si Si O O O O O Si Si O O O Si O O Si O Si Si O O Si O Si O O O O Si O O O O O Si O O Hf O O O O O O O O Hf Hf O Hf O O Hf O O O O O O O O O Hf Hf Hf Hf Hf Hf Hf O Hf O O O O O Hf Hf Hf Hf O O O Hf O O O Hf O O O Hf O O O O O Hf Hf O O O O Hf O Hf O O O O O Tm O O Tm Tm Tm O", "tags": "0010100110000100011111110000010100001110001101101101011001100100011011102112212211121121212121122212121112211112112122112222112222121221121212211111111111", "positions_angstrom": [[4.132, 8.754, 5.987], [2.688, 8.373, 5.285], [1.927, 8.726, 12.86], [7.721, 10.191, 6.348], [7.748, 8.314, 12.712], [3.812, 10.216, 6.594], [1.936, 1.716, 6.105], [4.753, 2.06, 10.295], [2.818, 1.274, 13.275], [5.612, 3.394, 6.698], [0.353, 2.418, 8.195], [10.269, 0.332, 6.701], [8.254, 7.881, 8.522], [9.628, 2.829, 10.339], [8.756, 3.938, 7.957], [3.432, 5.638, 8.405], [9.342, 2.672, 8.788], [2.226, 1.186, 10.719], [2.412, 4.972, 11.672], [7.026, 3.506, 10.579], [3.93, 4.856, 12.215], [4.758, 4.561, 10.82], [1.195, 1.184, 15.109], [1.246, 6.41, 9.861], [0.407, 1.832, 6.656], [3.043, 1.366, 8.374], [9.001, 9.326, 8.505], [4.945, 4.82, 6.275], [0.233, 7.231, 5.606], [1.275, 7.354, 12.296], [9.237, 6.753, 6.045], [3.533, 7.655, 9.984], [8.638, 3.799, 6.33], [2.546, 6.866, 9.03], [3.883, 5.871, 6.85], [1.753, 7.31, 6.132], [1.221, 5.987, 11.415], [5.843, 1.352, 17.591], [4.293, 10.102, 10.026], [9.83, 2.774, 5.829], [2.514, 5.866, 5.955], [5.71, 3.415, 8.303], [0.631, 2.407, 12.449], [1.656, 1.058, 12.218], [7.04, 8.724, 6.129], [4.61, 1.631, 18.659], [2.232, 8.659, 14.434], [8.46, 1.379, 8.31], [5.535, 3.427, 9.936], [1.05, 10.037, 12.379], [4.424, 7.41, 6.875], [7.25, 7.391, 11.521], [5.634, 8.903, 5.324], [7.3, 4.179, 12.063], [10.046, 3.454, 11.747], [9.16, 6.843, 7.668], [8.917, 5.226, 5.617], [3.58, 1.058, 9.858], [7.942, 7.444, 10.041], [3.354, 1.25, 6.806], [6.888, 8.104, 7.65], [-0.039, 5.019, 11.678], [7.098, 3.296, 6.033], [4.581, 2.198, 6.294], [8.854, 0.055, 7.46], [4.32, 6.216, 12.941], [8.714, 3.583, 12.62], [1.863, 7.658, 7.752], [7.217, 5.807, 11.914], [5.757, 8.258, 11.332], [4.28, 8.735, 10.868], [8.114, 7.74, 5.382], [8.428, 1.47, 22.358], [5.19, 2.853, 14.549], [7.401, 4.977, 18.796], [5.619, 1.467, 22.408], [8.429, 4.972, 22.355], [7.321, 8.461, 18.751], [0.689, 3.218, 20.596], [3.184, 8.468, 22.359], [4.636, 8.477, 18.478], [-0.479, 5.133, 18.477], [0.868, 8.493, 17.207], [9.723, 10.216, 21.984], [8.12, 3.986, 16.568], [3.371, 3.185, 18.156], [3.179, 1.474, 22.354], [3.316, 2.567, 16.133], [7.057, 1.469, 20.885], [5.965, 2.551, 16.539], [3.22, 6.717, 20.399], [2.326, 10.102, 16.87], [8.435, 8.47, 22.358], [4.699, 4.674, 18.251], [2.374, 6.954, 16.845], [3.176, 4.972, 22.359], [5.618, 4.968, 22.409], [3.214, 3.225, 20.399], [6.353, 4.963, 16.908], [4.473, 6.718, 21.985], [6.122, 8.445, 16.962], [1.808, 4.97, 20.883], [8.951, 3.488, 18.222], [8.755, 6.773, 18.263], [3.661, 6.626, 18.352], [5.939, 3.219, 20.595], [9.726, 6.719, 21.98], [-0.264, 10.079, 16.764], [3.728, 3.641, 13.314], [9.628, 1.546, 18.193], [5.2, 4.753, 15.292], [8.465, 3.217, 20.401], [0.965, 5.311, 16.852], [0.809, 1.286, 17.001], [7.056, 4.969, 20.884], [3.565, 10.179, 18.424], [8.468, 10.217, 20.401], [0.37, 4.969, 22.406], [5.114, 10.49, 16.987], [8.657, 10.147, 18.126], [0.369, 1.468, 22.412], [5.626, 8.47, 22.41], [5.943, 10.218, 20.592], [4.469, 3.219, 21.982], [7.421, 6.767, 16.751], [5.3, 0.806, 14.196], [5.944, 6.72, 20.598], [4.476, 10.217, 21.983], [0.692, 10.219, 20.596], [3.219, 10.215, 20.402], [-0.613, 8.462, 18.612], [8.469, 6.72, 20.398], [2.063, 1.509, 18.68], [1.812, 8.47, 20.885], [1.805, 1.469, 20.885], [7.127, 1.214, 18.575], [2.186, 4.932, 18.543], [0.695, 6.72, 20.59], [-0.262, 6.889, 16.646], [9.719, 3.217, 21.985], [5.1, 8.51, 15.041], [7.061, 8.469, 20.886], [0.376, 8.467, 22.408], [2.108, 8.518, 18.829], [1.932, 5.138, 15.097], [0.534, 3.324, 16.728], [6.32, 3.534, 13.134], [3.301, 0.057, 14.992], [3.484, 9.003, 12.27], [7.578, 9.762, 16.518], [6.104, 9.422, 13.501], [1.874, 3.087, 14.482], [3.793, 6.526, 14.971], [4.981, 6.668, 16.849]]}, "notes_on_the_results": {"known_limit": "Where our DFT code holds a lanthanide's 4f shell in the core, it uses pslibrary's PAW files with an added f projector. That projector was set by agreement with VASP, so a repeat in VASP isn't wholly independent. "}, "run_times": ["melt and quench of 2 cells with the learned potential PET-MAD, 64 runs (154 atoms): 1,906 to 5,126 s each on 4 vCPUs (AMD EPYC, Intel Xeon).", "r²SCAN relaxation in our DFT code, 128 runs (154 atoms): 114 to 823 s each on 16 vCPUs (AMD EPYC, Intel Xeon).", "HSE06 single point in our DFT code, 4 runs (154 atoms): 477 to 564 s each on 16 vCPUs (AMD EPYC)."]}